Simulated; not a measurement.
{"formula": "WNi2RhPt", "space_group": "P2_1/m", "property": "relaxed structure and formation energy", "method": {"name": "r²SCAN", "program": "dft", "known_error": "On alloys and other crystals with few anions or none in our tests, it missed measured formation enthalpies by 0.05 eV per atom and volumes by 1.5% on average. Its competing phases and elements may have used any of our builds. Put on one zero, their energies agreed within 0.13 meV per atom in nine of ten, but about one magnetic run in fifty ended in another state."}, "notes": ["A learned potential took the relaxation's first steps, and DFT finished it. No distortion of lower symmetry was looked for, except any that an order of spins or orbitals brings, so the crystal may be unstable against one.", "The values with spin–orbit coupling rest on a further run, with no atom moved. All the others leave it out.", "The hull is built from a list of measured and predicted phases of these elements, in the same method. Most of those were relaxed by a learned potential and then loosely by DFT, which in a few left the potential's cell as it was.", "In our tests the cohesive energies of 22 transition metals missed by 0.4 eV per atom on average, and a compound carries its elements' errors in proportion.", "The states at the Fermi level are averaged over about 0.1 eV.", "A label such as Ni1 counts that element's sites, in the structure's order.", "The formation energy is relative to bcc W, ferromagnetic fcc Ni, fcc Rh and fcc Pt.", "Our list of phases has no other structure of this formula, so none was compared."], "structure": {"cell": {"a": 4.586, "b": 4.294, "c": 7.024, "beta": 108.41}, "sites": [["W", "2e", 0.0637, 0.25, 0.3156], ["Ni", "2e", 0.261, 0.25, 0.6823], ["Ni", "2e", 0.6666, 0.25, 0.5021], ["Rh", "2e", 0.4886, 0.25, 0.1202], ["Pt", "2e", 0.8668, 0.25, 0.8875]], "relaxed_in": "r²SCAN", "before_relaxation": {"source": "a calculated one from the Alexandria database", "space_group": "P2_1/m", "cell": {"a": 4.64, "b": 4.337, "c": 7.101, "beta": 108.49}, "sites": [["W", "2e", 0.0639, 0.25, 0.314], ["Ni", "2e", 0.2608, 0.25, 0.6819], ["Ni", "2e", 0.6671, 0.25, 0.5018], ["Rh", "2e", 0.488, 0.25, 0.1195], ["Pt", "2e", 0.8677, 0.25, 0.8873]]}}, "values": {"formation_energy_eV_per_atom": -0.136, "energy_above_hull_meV_per_atom": 68, "cohesive_energy_eV_per_atom": 5.82, "band_gap_eV": 0.0, "states_at_fermi_level_per_eV_per_atom": 0.71, "unenhanced_sommerfeld_coefficient_mJ_per_K2_per_mol_of_atoms": 1.68, "density_g_per_cm3": 15.16, "volume_Å3_per_atom": 13.12, "magnetic_order": "none", "formation_energy_with_spin_orbit_eV_per_atom": -0.13, "band_gap_with_spin_orbit_eV": 0.0, "states_at_fermi_level_with_spin_orbit_per_eV_per_atom": 0.72, "dimensions_of_bonding": 3, "is_polar": false, "nearest_neighbours_Å": {"W–Ni": 2.45, "Ni–Rh": 2.55, "Ni–Pt": 2.57}, "neighbours": {"W": "7 Ni at 2.45 to 2.66 Å, 2 Rh at 2.56 and 2.72 Å and 3 Pt (2 at 2.65 and 1 at 2.85 Å) [anticuboctahedron]", "Ni1": "3 W (1 at 2.45 and 2 at 2.62 Å), 4 Ni (1 at 2.56, 2 at 2.58 and 1 at 2.62 Å), 3 Rh (2 at 2.62 and 1 at 2.92 Å) and 2 Pt at 2.64 and 2.70 Å [anticuboctahedron]", "Ni2": "1 Rh at 2.55 Å, 4 W (1 at 2.56, 2 at 2.60 and 1 at 2.66 Å), 6 Ni at 2.56 to 2.63 Å and 1 Pt at 2.57 Å [anticuboctahedron]", "Rh": "4 Ni (1 at 2.55, 2 at 2.62 and 1 at 2.92 Å), 2 W at 2.56 and 2.72 Å, 4 Pt (2 at 2.69, 1 at 2.73 and 1 at 2.80 Å) and 2 Rh at 2.75 Å [anticuboctahedron]", "Pt": "3 Ni (1 at 2.57, 1 at 2.64 and 1 at 2.70 Å), 3 W (2 at 2.65 and 1 at 2.85 Å), 4 Rh (2 at 2.69, 1 at 2.73 and 1 at 2.80 Å) and 2 Pt at 2.72 Å [anticuboctahedron]"}, "shortest_distances_of_other_pairs_Å": {"W–W": 3.55}, "lowest_mixture_of_other_formulas": [{"formula": "WNiRhPt", "space_group": "I-4m2", "share_of_atoms": 0.4, "formation_energy_eV_per_atom": -0.253, "structure_is_from": "Alexandria"}, {"formula": "Ni3Pt", "space_group": "Pm-3m", "share_of_atoms": 0.2, "formation_energy_eV_per_atom": -0.09, "structure_is_from": "the Materials Project"}, {"formula": "WNi2Pt", "space_group": "Pnma", "share_of_atoms": 0.2, "formation_energy_eV_per_atom": -0.197, "structure_is_by_analogy": true}, {"formula": "WNiRh2", "space_group": "Pmmn", "share_of_atoms": 0.2, "formation_energy_eV_per_atom": -0.228, "structure_is_from": "Alexandria"}], "energy_above_that_mixture_meV_per_atom": 68}, "notes_on_the_results": {"notes": ["No lower state came from starting with parallel or opposed spins."]}, "run_times": {"relaxation_and_ground_state": ["The learned potential PET-OMat, first guess at the structure, which DFT may not use (10 atoms): 7 s on 4 vCPUs (Intel Xeon).", "r²SCAN single point, 4 runs (10 atoms): from 15 s (240 k-points, light settings) to 25 s (72 k-points, spin-polarised) on 4 vCPUs (Intel Xeon), summing to 74 s.", "r²SCAN single point, 9 runs: from 12 s (20 atoms, 120 k-points, spin-polarised, light settings) to 58 s (20 atoms, 144 k-points, spin-polarised, light settings) on 16 vCPUs, summing to 3.7 min.", "r²SCAN relaxation, 2 runs (10 atoms): 12 s (648 k-points, 4 steps) and 24 s (288 k-points, 5 steps) on 16 vCPUs.", "r²SCAN single point with band energies (10 atoms, 324 k-points, bands at 454 k-points): 23 s on 16 vCPUs (Intel Xeon).", "r²SCAN single point with density of states (10 atoms, 150 k-points, 1,200-point k-mesh for the density of states): 8 s on 16 vCPUs (AMD EPYC).", "r²SCAN+SOC single point with density of states (10 atoms, 150 k-points, 1,200-point k-mesh for the density of states): 62 s on 16 vCPUs (Intel Xeon).", "Together these used 98 vCPU-minutes."]}}